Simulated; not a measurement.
{"formula": "SiO2", "space_group": "I-4", "property": "electric field gradients and quadrupole couplings", "method": {"name": "r²SCAN", "program": "dft", "known_error": "In our tests on 74 crystals, 83 quadrupole couplings of various elements lay typically 10% from the measured ones, and within 25% four times in five, though small ones can be far off."}, "notes": ["The gradients are for atoms at rest. Vzz is the tensor's principal value of largest size. A coupling is the size of eQVzz/h, for the isotope's tabulated quadrupole moment Q (Stone, IAEA, INDC(NDS)-0833, 2021). A site's number counts its element's sites in the structure's order.", "The remaining notes are on the crystal's structure and ground state.", "The gap in r²SCAN is typically 20 to 30% too narrow, by our tests."], "caution": "The crystal's structure or ground state is in some doubt; see the notes after the results.", "structure": {"cell": {"a": 8.737, "c": 5.004}, "sites": [["Si", "8g", 0.1752, 0.1771, 0.017], ["O", "8g", 0.0037, 0.7964, 0.083], ["O", "8g", 0.2067, 0.7275, 0.715]], "relaxed_in": "r²SCAN", "starting_structure": "a calculated one from the Alexandria database"}, "values": {"sites": {"Si": {"Vzz_1e21_V_per_m2": 0.55, "asymmetry": 0.53}, "O1": {"Vzz_1e21_V_per_m2": 9.07, "asymmetry": 0.19, "Vzz_axis": "at right angles to c", "isotope": "17O", "quadrupole_coupling_size_MHz": 5.62, "highest_NQR_line_MHz": 1.67}, "O2": {"Vzz_1e21_V_per_m2": 9.37, "asymmetry": 0.14, "Vzz_axis": "at 16° to its shortest bond (to Si)", "isotope": "17O", "quadrupole_coupling_size_MHz": 5.8, "highest_NQR_line_MHz": 1.73}}}, "ground_state": {"method": "r²SCAN", "program": "dft", "energy_above_hull_meV_per_atom": 12, "magnetic_order": "none"}, "notes_on_the_results": {"notes": ["By Löwdin's projections, O1's p orbital along the axis of Vzz holds 1.59 electrons, and the two across it 1.82 each on average; O2's p orbital along the axis of Vzz holds 1.59 electrons, and the two across it 1.82 each on average. These counts move charge from anions to cations, so they compare only between sites with like neighbours, and to about 0.03 electron. In our tests such counts followed large changes of a gradient, but not always those of about 10%.", "The remaining notes are on the crystal's structure and ground state.", "The crystal lies 12 meV per atom above another structure of this formula, a measured one (COD 9005017) in space group P3_221."]}, "run_times": {"this_property": ["r²SCAN single point with electric field gradients (12 atoms, 180 k-points): 13 s on 4 vCPUs (Intel Xeon).", "r²SCAN single point (12 atoms, 180 k-points): 18 s on 4 vCPUs (Intel Xeon).", "Together these used 2.1 vCPU-minutes."]}}